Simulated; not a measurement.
{"formula": "TaGe2", "space_group": "P6_422", "property": "Bader charges", "method": {"name": "r²SCAN, with Bader's analysis of the density", "program": "our DFT code", "known_error": "In our tests on over 100 crystals, our DFT code's and VASP's mean charges of an element differed by 0.01 e in the median, and by about 0.3 e at most, in perchlorates, where our DFT code's match a calculation with all the electrons."}, "notes": ["A Bader charge is not an oxidation state: in a salt it's usually smaller, and in an alloy it also counts how the atoms share the space.", "Our own script averages the atoms' charges, and gives any maximum of the density on a bond between two like atoms of a non-metal or metalloid to those atoms.", "Electrons between the atoms, as in an electride, count as an atom's unless the density has a maximum there.", "The values leave out spin–orbit coupling."], "structure": {"cell": {"a": 4.97, "c": 6.744}, "sites": [["Ta", "3c", 0.5, 0, 0], ["Ge", "6i", 0.1636, 0.3272, 0]], "relaxed_in": "r²SCAN", "starting_structure": "a calculated one from the Alexandria database"}, "values": {"mean_charges_e": {"Ta": 1.04, "Ge": -0.52}, "mean_basin_volumes_Å3": {"Ta": 14.8, "Ge": 16.7}}, "ground_state": {"method": "r²SCAN", "program": "our DFT code", "energy_above_hull_meV_per_atom": 26, "magnetic_order": "none"}, "run_times": {"this_property": ["Our DFT code, r²SCAN single point with Bader charges (9 atoms, 800 k-points): 26 s on 4 vCPUs (AMD EPYC)."]}}